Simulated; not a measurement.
{"material": "amorphous CaHfO₃ on 4H-SiC", "family": "amorphous insulators on GaN and silicon carbide", "design": {"channel": "4H-SiC", "host": "Ca", "guest": "Hf", "share": 0.5, "nitrogen": 0}, "what": "one cell of amorphous CaHfO₃", "formula": "Ca21Hf21O63", "method": "Quenched from the melt with the learned potential PET-MAD, which also gave the vibrations, and relaxed with its cell in r²SCAN (our DFT code). The gap with vibrations is from one snapshot, so its difference from the gap at rest is noisy. A gap is at Γ. It passes over one filled level for every 20 anions, and up to as many empty ones that are spread over fewer than ten atoms. The optical permittivity is from r²SCAN in VASP.", "check_against_measurements": {"summary": "Barriers for holes were compared with 18 photoemission values from three groups, mostly of simple oxides on GaN. A change of insulator within one group's values was 0.63 eV off, against 1.03 eV for predicting no change, but among the metal oxides alone it was hardly better than predicting no change. Barriers for electrons failed the same check (1.6 eV off, no better than no change), and oxynitrides, the interface's own dipole and the other properties are unchecked.", "properties": {"barrier for holes": {"bar": "missed, with an error in a change of 0.63 eV, where 0.5 was allowed and predicting no change gives 1.03", "least_change_taken_as_resolved": "0.65 eV"}}, "failed": {"barrier for electrons": "an error in a change of 1.63 eV, against a bar of 0.50 and 1.60 for predicting no change"}}, "known_limit": "Against 12 measured cases on GaN and SiC, ten of this method's conduction edges were within about 0.8 eV, as often high as low. MgO's was about 3 eV too low, and that of an oxide of Al and Ti 1.5 eV too high. So a change in the barrier for electrons between insulators was no better than predicting none.", "caveats": ["By our own rule, a cell is partly crystallised if its cations' strongest Bragg peak is over half a perfect crystal's. Glassy ones have 0.15 to 0.4 of it, and some lie between.", "The hybrid's gaps of these glasses can miss those of real films by about 2 eV either way. Silica's is 9.9 eV against a measured 8.9 (Afanas'ev and Stesmans, 2000), and MgO's barriers on GaN are 2.3 eV for holes and 0.1 for electrons, against a measured 1.2 and 2.8 (Supardan and colleagues, 2019)."], "quench_ps": 14.7, "partly_crystallised": false, "density_g_cm3": 5.972, "optical_permittivity_zz": 3.54, "gap_ev": {"r2scan": 4.095, "hse06": 5.082, "dielectric_dependent_pbe0": 6.113, "dielectric_dependent_pbe0_with_vibrations": 6.011}, "cations": {"Ca": {"anions_around": 5.857, "median_bond_angstrom": 2.369}, "Hf": {"anions_around": 5.905, "median_bond_angstrom": 2.083}}, "largest_force_left_ev_angstrom": 0.024, "structure_from_learned_potential": {"lattice_angstrom": [[11.652, 0.0, 0.0], [0.0, 11.652, 0.0], [0.0, 0.0, 11.652]], "sites_fractional": [["Ca", 0.3728, 0.6911, 0.588], ["O", 0.0177, 0.6596, 0.5299], ["O", 0.4233, 0.852, 0.7132], ["Ca", 0.2453, 0.2443, 0.8002], ["Hf", 0.68, 0.9785, 0.9324], ["O", 0.5837, 0.7231, 0.2509], ["O", 0.0221, 0.8746, 0.4146], ["Hf", 0.9747, 0.6236, 0.1103], ["O", 0.0027, 0.2714, 0.4868], ["O", 0.126, 0.5601, 0.0146], ["O", 0.5057, 0.9238, 0.919], ["O", 0.4976, 0.0529, 0.5906], ["O", 0.5272, 0.5768, 0.5186], ["O", 0.2259, 0.8, 0.5036], ["Hf", 0.6143, 0.6852, 0.4147], ["Ca", 0.7345, 0.4692, 0.1958], ["Hf", 0.5549, 0.9825, 0.4324], ["O", 0.2422, 0.5331, 0.5328], ["Ca", 0.7229, 0.2753, 0.8065], ["Hf", 0.7975, 0.0298, 0.6624], ["O", 0.1607, 0.3226, 0.9732], ["Ca", 0.5542, 0.2358, 0.556], ["Ca", 0.1613, 0.6365, 0.3873], ["Hf", 0.432, 0.7582, 0.867], ["O", 0.1467, 0.0599, 0.2034], ["O", 0.1923, 0.293, 0.6154], ["O", 0.8236, 0.0808, 0.843], ["Hf", 0.7235, 0.1053, 0.2458], ["O", 0.1731, 0.0873, 0.9371], ["O", 0.4046, 0.6984, 0.0293], ["O", 0.5844, 0.6822, 0.8295], ["O", 0.6578, 0.9575, 0.7476], ["Ca", 0.7293, 0.6803, 0.9537], ["Ca", 0.536, 0.2206, 0.0252], ["O", 0.9293, 0.6575, 0.9214], ["Hf", 0.0287, 0.4238, 0.9316], ["O", 0.9836, 0.1542, 0.0633], ["O", 0.2561, 0.8204, 0.9139], ["O", 0.1018, 0.7797, 0.7505], ["Hf", 0.3231, 0.3887, 0.5733], ["Ca", 0.1799, 0.6262, 0.8274], ["O", 0.0764, 0.4737, 0.7803], ["Ca", 0.0452, 0.4448, 0.5927], ["Ca", 0.011, 0.9576, 0.11], ["Hf", 0.6863, 0.489, 0.5603], ["Hf", 0.1879, 0.9514, 0.8239], ["O", 0.8049, 0.6653, 0.1321], ["Ca", 0.3142, 0.9799, 0.5622], ["O", 0.2427, 0.6108, 0.2162], ["O", 0.5334, 0.8157, 0.4935], ["Hf", 0.4869, 0.0175, 0.7623], ["Hf", 0.0673, 0.8247, 0.5801], ["Ca", 0.6466, 0.7864, 0.668], ["Ca", 0.811, 0.2648, 0.4581], ["O", 0.3593, 0.2024, 0.1082], ["O", 0.6505, 0.369, 0.9883], ["O", 0.3628, 0.6249, 0.7773], ["O", 0.7924, 0.8511, 0.8908], ["O", 0.3951, 0.9999, 0.3777], ["O", 0.7279, 0.9571, 0.5168], ["O", 0.1837, 0.1006, 0.4472], ["O", 0.9196, 0.456, 0.0734], ["O", 0.8621, 0.4728, 0.5234], ["O", 0.8484, 0.9398, 0.2202], ["O", 0.0664, 0.7713, 0.1067], ["O", 0.6277, 0.947, 0.2726], ["O", 0.6192, 0.1384, 0.3802], ["O", 0.651, 0.3613, 0.4673], ["Hf", 0.0815, 0.1498, 0.5749], ["O", 0.7373, 0.6654, 0.5519], ["O", 0.2951, 0.8531, 0.1852], ["Hf", 0.8764, 0.6235, 0.4317], ["Hf", 0.9436, 0.8051, 0.8313], ["O", 0.8647, 0.1069, 0.3467], ["O", 0.0665, 0.1661, 0.7495], ["Hf", 0.2419, 0.7295, 0.0945], ["O", 0.0188, 0.9467, 0.897], ["O", 0.319, 0.0603, 0.766], ["O", 0.7918, 0.7792, 0.3733], ["O", 0.1421, 0.972, 0.6512], ["O", 0.6906, 0.0991, 0.0691], ["O", 0.9781, 0.6003, 0.2884], ["O", 0.8975, 0.8508, 0.6712], ["Ca", 0.4798, 0.8575, 0.1433], ["Ca", 0.2078, 0.9309, 0.3339], ["O", 0.6603, 0.851, 0.0566], ["O", 0.7592, 0.2756, 0.2314], ["Hf", 0.7326, 0.8081, 0.2044], ["O", 0.9144, 0.2991, 0.8834], ["Ca", 0.3313, 0.1829, 0.3239], ["O", 0.1741, 0.2949, 0.2212], ["Ca", 0.8199, 0.2782, 0.0532], ["Ca", 0.511, 0.4905, 0.814], ["Hf", 0.192, 0.1791, 0.0879], ["Ca", 0.04, 0.1949, 0.3091], ["O", 0.7422, 0.1845, 0.6323], ["O", 0.3957, 0.299, 0.456], ["O", 0.9367, 0.0448, 0.5537], ["O", 0.4008, 0.3565, 0.721], ["Ca", 0.2405, 0.4443, 0.1296], ["O", 0.7252, 0.5572, 0.3591], ["O", 0.5728, 0.1367, 0.8568], ["Hf", 0.9829, 0.1327, 0.8915], ["Hf", 0.8687, 0.9445, 0.4086], ["O", 0.6574, 0.4288, 0.7132]]}, "structure_after_r2scan": {"lattice_angstrom": [[12.202, -0.524, 0.205], [-0.524, 11.23, -0.154], [0.205, -0.154, 11.388]], "sites_fractional": [["Ca", 0.3679, 0.7266, 0.5605], ["O", 0.0132, 0.6626, 0.51], ["O", 0.3703, 0.882, 0.7321], ["Ca", 0.2509, 0.2652, 0.7708], ["Hf", 0.6666, 0.9341, 0.9558], ["O", 0.5889, 0.6744, 0.2913], ["O", 0.0356, 0.9416, 0.4582], ["Hf", 0.9695, 0.6264, 0.1018], ["O", 0.0216, 0.2488, 0.4487], ["O", 0.1191, 0.578, 0.0165], ["O", 0.499, 0.9344, 0.9292], ["O", 0.5149, 0.0611, 0.5984], ["O", 0.4519, 0.5623, 0.5095], ["O", 0.2139, 0.7995, 0.4791], ["Hf", 0.6063, 0.6093, 0.4514], ["Ca", 0.7629, 0.441, 0.1893], ["Hf", 0.5777, 0.9488, 0.4656], ["O", 0.2202, 0.5233, 0.5063], ["Ca", 0.7007, 0.3164, 0.856], ["Hf", 0.7661, 0.089, 0.6903], ["O", 0.1716, 0.3384, 0.9482], ["Ca", 0.548, 0.2478, 0.5181], ["Ca", 0.1505, 0.6224, 0.3693], ["Hf", 0.4192, 0.7622, 0.8662], ["O", 0.1342, 0.0792, 0.1929], ["O", 0.206, 0.2879, 0.5756], ["O", 0.8203, 0.0877, 0.8549], ["Hf", 0.7343, 0.0671, 0.249], ["O", 0.1672, 0.0914, 0.9119], ["O", 0.3566, 0.6601, 0.9987], ["O", 0.5662, 0.7049, 0.827], ["O", 0.6455, 0.974, 0.7717], ["Ca", 0.7127, 0.6436, 0.944], ["Ca", 0.5265, 0.1992, 0.0499], ["O", 0.9319, 0.6717, 0.9296], ["Hf", 0.0345, 0.4209, 0.9262], ["O", 0.9968, 0.1666, 0.0451], ["O", 0.2457, 0.8276, 0.9241], ["O", 0.0995, 0.7881, 0.75], ["Hf", 0.3361, 0.4117, 0.5323], ["Ca", 0.1837, 0.6397, 0.8232], ["O", 0.0705, 0.486, 0.7727], ["Ca", 0.0643, 0.4246, 0.5825], ["Ca", 0.9956, 0.9582, 0.1022], ["Hf", 0.7491, 0.4611, 0.6257], ["Hf", 0.2182, 0.9556, 0.8081], ["O", 0.801, 0.6466, 0.1294], ["Ca", 0.3279, 0.0055, 0.5538], ["O", 0.2688, 0.6394, 0.2176], ["O", 0.5758, 0.7733, 0.5291], ["Hf", 0.4876, 0.0406, 0.7781], ["Hf", 0.0798, 0.8206, 0.5764], ["Ca", 0.6924, 0.7919, 0.6841], ["Ca", 0.8385, 0.2373, 0.457], ["O", 0.3474, 0.2168, 0.0983], ["O", 0.6702, 0.3432, 0.0445], ["O", 0.356, 0.6432, 0.746], ["O", 0.7761, 0.8239, 0.868], ["O", 0.426, 0.8984, 0.4223], ["O", 0.7254, 0.9591, 0.5603], ["O", 0.2211, 0.0922, 0.4367], ["O", 0.9246, 0.4486, 0.0664], ["O", 0.883, 0.4452, 0.5197], ["O", 0.8146, 0.9284, 0.1552], ["O", 0.0719, 0.783, 0.1464], ["O", 0.6329, 0.913, 0.2968], ["O", 0.6444, 0.1229, 0.3953], ["O", 0.6096, 0.4384, 0.554], ["Hf", 0.0955, 0.139, 0.55], ["O", 0.7476, 0.631, 0.5696], ["O", 0.309, 0.8823, 0.1765], ["Hf", 0.8753, 0.6082, 0.4216], ["Hf", 0.9357, 0.8052, 0.8198], ["O", 0.8633, 0.0505, 0.3541], ["O", 0.0709, 0.1925, 0.7253], ["Hf", 0.2327, 0.7528, 0.0914], ["O", 0.9931, 0.9501, 0.898], ["O", 0.3342, 0.0946, 0.764], ["O", 0.8238, 0.7773, 0.3757], ["O", 0.1555, 0.9864, 0.6493], ["O", 0.6726, 0.0764, 0.0766], ["O", 0.9691, 0.5788, 0.2785], ["O", 0.9062, 0.8374, 0.6447], ["Ca", 0.45, 0.7932, 0.2438], ["Ca", 0.1834, 0.9351, 0.3163], ["O", 0.6327, 0.796, 0.066], ["O", 0.8143, 0.2401, 0.2398], ["Hf", 0.7225, 0.777, 0.2139], ["O", 0.9166, 0.2973, 0.8736], ["Ca", 0.2861, 0.2213, 0.3017], ["O", 0.1691, 0.3265, 0.1927], ["Ca", 0.823, 0.2331, 0.0423], ["Ca", 0.5052, 0.5312, 0.7234], ["Hf", 0.1898, 0.1936, 0.0644], ["Ca", 0.0099, 0.228, 0.2531], ["O", 0.7353, 0.2575, 0.6481], ["O", 0.4094, 0.309, 0.4166], ["O", 0.9058, 0.0872, 0.5944], ["O", 0.3951, 0.3737, 0.6842], ["Ca", 0.2646, 0.4798, 0.0943], ["O", 0.7325, 0.5235, 0.3624], ["O", 0.5508, 0.1879, 0.8549], ["Hf", 0.9911, 0.1325, 0.867], ["Hf", 0.8724, 0.9302, 0.4756], ["O", 0.7021, 0.4981, 0.7896]]}, "run_times": ["r²SCAN and HSE06 on the channel's crystal in our DFT code (8 atoms): 8 s on 16 vCPUs (Intel Xeon).", "melt, quench and vibrations of the glass with PET-MAD, 6 runs (105 atoms): 2,150 to 2,675 s each on 4 vCPUs (AMD EPYC).", "r²SCAN relaxation of the glass in our DFT code, 6 runs (105 atoms): 153 to 1,442 s each on 16 vCPUs (AMD EPYC, Intel Xeon).", "levels of the glass in our DFT code, once with HSE06 and twice with dielectric-dependent PBE0, 6 runs (105 atoms): 426 to 1,017 s each on 16 vCPUs (AMD EPYC, Intel Xeon).", "melt and quench of the insulator on the channel with PET-MAD, 10 runs (275 atoms): 620 to 1,022 s each on 16 vCPUs (AMD EPYC, Intel Xeon).", "r²SCAN relaxation of the stack in our DFT code, 10 runs (371 atoms): 249 to 514 s each on 16 vCPUs (AMD EPYC, Intel Xeon)."]}